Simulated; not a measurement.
{"formula": "CoZr4S8", "space_group": "C2/m", "property": "electric field gradients and quadrupole couplings", "method": {"name": "r²SCAN", "program": "dft", "known_error": "In our tests on 74 crystals, none a known magnet or with a U, 83 quadrupole couplings lay typically 10% from the measured ones, but small ones can be far off, and in four salts with nearly degenerate d orbitals Fe's Mössbauer splittings were mostly 1.6 to 3 times too large."}, "notes": ["The gradients are for atoms at rest. Vzz is the tensor's principal value of largest size. A coupling is the size of eQVzz/h, for the isotope's tabulated quadrupole moment Q (Stone, IAEA, INDC(NDS)-0833, 2021). A site's number counts its element's sites in the structure's order.", "The gradients are those of the magnetic state, whose order, uneven filling of the orbitals or slight distortion can give a site a gradient or an asymmetry that the structure's symmetry forbids. Where it makes a site's atoms differ, the largest is given. An NQR line leaves out the hyperfine field of that order, which would split it.", "The remaining notes are on the crystal's structure and ground state.", "Without a U, r²SCAN can turn an insulating sulfide or selenide with moments into a metal, as r²SCAN did GaV₄S₈ in our tests, though most such metals had no gap in HSE06 either.", "r²SCAN can give a metal moments that are too large, or that the real one lacks, and can choose the wrong order.", "r²SCAN puts the magnetic metals Cr, Fe and Co too low in energy beside many of their compounds, so this crystal's energy above the hull may be too high."], "values": {"sites": {"Co": {"Vzz_1e21_V_per_m2": 2.07, "asymmetry": 0.43, "Vzz_axis": "at 61° to its shortest bond (to S)", "isotope": "59Co", "quadrupole_coupling_size_MHz": 21.0, "highest_NQR_line_MHz": 4.42}, "Zr1": {"Vzz_1e21_V_per_m2": -2.5, "asymmetry": 0.7, "isotope": "91Zr", "quadrupole_coupling_size_MHz": 10.6, "highest_NQR_line_MHz": 2.95}, "Zr2": {"Vzz_1e21_V_per_m2": -3.62, "asymmetry": 0.09, "isotope": "91Zr", "quadrupole_coupling_size_MHz": 15.4, "highest_NQR_line_MHz": 4.61}, "S1": {"Vzz_1e21_V_per_m2": 2.98, "asymmetry": 0.4, "isotope": "33S", "quadrupole_coupling_size_MHz": 5.01, "highest_NQR_line_MHz": 2.57}, "S2": {"Vzz_1e21_V_per_m2": -0.55, "asymmetry": 0.16, "isotope": "33S", "quadrupole_coupling_size_MHz": 0.915, "highest_NQR_line_MHz": 0.46}, "S3": {"Vzz_1e21_V_per_m2": 2.84, "asymmetry": 0.41, "isotope": "33S", "quadrupole_coupling_size_MHz": 4.77, "highest_NQR_line_MHz": 2.45}}}, "structure": {"cell": {"a": 11.631, "b": 7.277, "c": 8.56, "beta": 132.68}, "sites": [["Co", "2a", 0, 0, 0], ["Zr", "4h", 0, 0.2547, 0.5], ["Zr", "4i", 0.2594, 0, 0.0031], ["S", "4i", 0.037, 0, 0.3254], ["S", "4i", 0.4516, 0, 0.6625], ["S", "8j", 0.2025, 0.2415, 0.1649]], "relaxed_in": "r²SCAN", "starting_structure": "a guess, made by putting other elements into another crystal's structure, and relaxing or resizing it with learned potentials"}, "ground_state": {"method": "r²SCAN", "program": "dft", "energy_above_hull_meV_per_atom": 19, "magnetic_order": "ferromagnetic"}, "notes_on_the_results": {"notes": ["By Löwdin's projections, Co's d orbitals hold 7.74 electrons, and dxy + dx²−y² − (dxz + dyz)/2 − dz² is +0.07, with z along the axis of Vzz. These counts move charge from anions to cations, so they compare only between sites with like neighbours, and to about 0.03 electron. A positive imbalance makes Vzz more positive, but uneven p orbitals, which aren't counted, often outweigh it.", "At Zr1, Zr2, S1, S2 and S3, a coarser mesh of k-points may change the gradient by up to a quarter, or by 0.04 × 10²¹ V/m² where it is small."]}, "run_times": {"this_property": ["r²SCAN single point with electric field gradients, 2 runs (13 atoms, spin-polarised): 29 s (7×7×7 k-mesh) and 83 s (720 k-points) on 16 vCPUs (AMD EPYC).", "r²SCAN single point (13 atoms, 360 k-points, spin-polarised): 48 s on 16 vCPUs (AMD EPYC).", "Together these used 43 vCPU-minutes."]}}